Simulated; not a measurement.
{"material": "amorphous Ge₄₇Se₅₃", "family": "selector and phase-change alloys", "design": {"base": "Se", "second": "Ge", "second_percent": 47, "third": null, "third_percent": 0, "fourth": null, "fourth_percent": 0}, "nominal_atomic_percent": {"Ge": 47.0, "Se": 53.0}, "method": "One cell of this glass, which learned potentials quenched from the melt and DFT then relaxed. One cell's values scatter about the glass's. The melts were cooled under a load, which was chosen to bring six trial glasses near their measured densities. So fast a quench leaves more disorder than a real glass has, and the composition may really crystallise or unmix. VASP then calculated the cells in r²SCAN+rVV10 at one k-point, without spin. A cell counts as relaxed if no force is over 0.15 eV/Å. A learned potential proposes how the ions follow a strain or a field, and directions in which it slides are pinned. That can leave one cell's modulus a fifth too high. The moduli are Voigt's averages, an upper bound. Neighbours are counted within 0.4 Å of the sum of their covalent radii but not across four-membered rings, and their means are over the atoms. The mean bond length averages each kind of bond's median. The formation energy is from the elements' crystals and molecules, whose runs had their own cutoff and k-meshes, with no correction. The electrons' responses are plain r²SCAN's. The spectrum is of independent electrons on a finer mesh, with the empty bands raised by HSE06's shift. Tauc's line is fitted where α is 100,000 to 400,000 per cm. The index is at 1550 nm, from that spectrum alone. The index leaves out the defects' absorption, below the Tauc gap or under 0.25 eV in r²SCAN. A nearly gapless cell's index can be a fifth from the others'.", "check_against_measurements": {"summary": "Against measurements on chalcogenide films and glasses, this method's mean error, and its root-mean-square error in a change, were: density 3% low and 4% (32 cases, and 1 with no value); Young's modulus 14% low and 20% (32 cases); index 7% high and 11% (18 cases); dielectric constant κ 4% high and 24% (8 cases, and 2 with no value); Tauc gap 22% low and 29% (27 cases). Over amorphous materials of all sorts, they were 1% high and 2% for 50 bond lengths, and 1% high and 13% for 53 coordination numbers. Between like materials the Tauc gap did no better than predicting no change. There were too few cases to judge dielectric constant κ. No formation energy or thermal conductivity was compared.", "properties": {"density": {"bar": "met", "least_change_taken_as_resolved": "10%"}, "Young's modulus": {"bar": "missed, with an error in a change of 20%, against a bar of 13% and 44% for predicting no change", "least_change_taken_as_resolved": "22%"}, "refractive index": {"bar": "missed, with an error in a change of 11%, against a bar of 3.5% and 22% for predicting no change", "least_change_taken_as_resolved": "13%"}, "mean bond length": {"bar": "missed, with an error in a change of 2.7% among films, against a bar of 2% and 22% for predicting no change", "least_change_taken_as_resolved": "4%"}, "mean coordination number": {"bar": "missed, with an error in a change of 13% (15% among films), against a bar of 10% and 69% for predicting no change", "least_change_taken_as_resolved": "17%"}}, "failed": {"Tauc gap, between like materials": "an error in a change of 29%, against a bar of 9% and 24% for predicting no change"}}, "atoms_in_the_cell": {"Ge": 47, "Se": 53}, "density_g_per_cm3": 4.614, "youngs_modulus_gpa": 28.692, "mean_coordination": 2.88, "mean_bond_length_angstrom": 2.446, "formation_energy_ev_per_atom": -0.141, "bulk_modulus_gpa": 20.227, "shear_modulus_gpa": 11.354, "failures": [], "structure_from_the_learned_potential": {"cubic_cell_side_angstrom": 13.97, "positions_angstrom": {"Ge": [[9.221, 6.213, 8.919], [0.532, 11.655, 13.814], [3.728, 6.976, 12.752], [0.7, 5.18, 3.963], [13.795, 5.504, 10.045], [5.221, 9.422, 8.297], [7.671, 11.956, 10.511], [1.405, 1.743, 4.656], [4.678, 6.736, 9.129], [8.054, 1.747, 13.239], [0.177, 10.83, 7.521], [4.797, 6.747, 1.036], [5.987, 10.749, 13.798], [12.028, 0.819, 0.818], [10.626, 3.871, 1.785], [12.982, 12.852, 8.696], [12.401, 6.622, 0.522], [2.058, 5.555, 11.445], [1.291, 11.343, 3.721], [7.703, 2.665, 8.535], [2.387, 0.661, 12.783], [9.779, 13.584, 8.069], [6.812, 0.45, 5.391], [5.79, 1.461, 3.348], [4.423, 3.738, 13.378], [1.755, 3.96, 7.279], [6.463, 8.57, 1.368], [4.854, 10.595, 4.915], [9.546, 7.853, 3.133], [6.329, 8.843, 3.863], [4.146, 11.443, 9.339], [0.072, 9.329, 12.923], [12.309, 12.878, 5.032], [4.345, 3.373, 4.16], [4.272, 0.096, 1.791], [0.399, 2.155, 13.477], [8.158, 13.349, 0.199], [12.638, 9.032, 4.709], [4.259, 5.849, 4.565], [9.475, 0.688, 3.126], [5.634, 12.468, 6.384], [5.813, 4.267, 11.281], [0.078, 0.313, 10.516], [11.505, 7.553, 11.263], [8.01, 0.546, 10.954], [10.685, 6.401, 6.277], [1.724, 9.216, 11.028]], "Se": [[7.867, 2.297, 2.439], [3.651, 4.348, 9.997], [9.695, 5.71, 4.243], [9.332, 7.997, 7.381], [5.765, 6.853, 11.464], [2.756, 12.353, 13.507], [13.794, 3.478, 5.617], [11.438, 1.977, 3.316], [3.19, 7.028, 2.788], [1.786, 11.345, 10.012], [8.801, 13.212, 4.828], [3.547, 11.327, 3.027], [3.528, 9.507, 6.502], [0.952, 9.083, 4.201], [10.486, 2.304, 13.519], [6.363, 12.562, 1.699], [9.163, 7.17, 11.071], [10.943, 12.199, 9.738], [7.063, 11.039, 7.616], [13.763, 12.247, 2.099], [8.54, 9.601, 4.336], [2.318, 3.289, 2.849], [7.185, 5.025, 8.587], [5.342, 12.378, 11.212], [13.368, 2.464, 11.22], [3.472, 9.327, 12.66], [10.15, 12.967, 1.541], [0.7, 7.595, 0.395], [8.533, 7.346, 1.08], [12.93, 7.038, 5.94], [11.704, 10.665, 6.187], [6.102, 1.433, 9.717], [2.489, 6.077, 6.162], [6.255, 6.884, 5.262], [10.877, 4.752, 7.989], [11.671, 9.433, 12.697], [12.022, 0.432, 7.045], [12.264, 5.458, 12.083], [11.651, 8.8, 2.573], [0.834, 12.619, 5.726], [4.678, 1.309, 13.469], [5.631, 4.519, 1.328], [1.988, 4.164, 13.563], [3.409, 2.348, 6.197], [13.074, 13.073, 12.53], [12.953, 7.854, 9.481], [9.7, 1.793, 9.58], [2.341, 7.692, 9.297], [3.851, 13.208, 7.727], [8.366, 11.256, 12.978], [7.52, 2.584, 6.206], [2.446, 0.619, 10.404], [13.045, 4.522, 1.699]]}}, "structure_relaxed_by_dft": {"cubic_cell_side_angstrom": 13.984, "positions_angstrom": {"Ge": [[9.261, 6.156, 8.952], [0.59, 11.716, 13.786], [3.763, 6.978, 12.765], [0.693, 5.144, 3.901], [13.865, 5.558, 10.006], [5.26, 9.439, 8.269], [7.777, 11.77, 10.562], [1.333, 1.686, 4.488], [4.62, 6.687, 9.078], [8.094, 1.739, 13.176], [0.255, 10.81, 7.512], [4.786, 6.812, 1.081], [5.941, 10.842, 13.799], [12.061, 0.815, 0.825], [10.679, 3.928, 1.832], [13.011, 12.8, 8.675], [12.445, 6.7, 0.558], [2.059, 5.581, 11.471], [1.284, 11.283, 3.685], [7.651, 2.573, 8.6], [2.387, 0.784, 12.805], [9.729, 13.466, 8.148], [6.741, 0.497, 5.367], [5.8, 1.526, 3.303], [4.384, 3.847, 13.419], [1.723, 3.846, 7.262], [6.448, 8.665, 1.396], [4.824, 10.64, 4.883], [9.518, 7.823, 3.129], [6.31, 8.862, 3.907], [4.211, 11.462, 9.364], [0.124, 9.386, 12.922], [12.291, 12.784, 5.028], [4.345, 3.397, 4.179], [4.226, 0.161, 1.791], [0.266, 2.204, 13.358], [8.135, 13.421, 0.259], [12.619, 8.977, 4.74], [4.246, 5.857, 4.633], [9.492, 0.799, 3.175], [5.606, 12.511, 6.34], [5.84, 4.332, 11.316], [0.124, 0.313, 10.46], [11.577, 7.579, 11.293], [8.141, 0.388, 10.979], [10.654, 6.322, 6.241], [1.739, 9.236, 10.998]], "Se": [[7.897, 2.402, 2.482], [3.66, 4.346, 10.028], [9.683, 5.639, 4.183], [9.293, 7.908, 7.376], [5.79, 6.908, 11.427], [2.802, 12.483, 13.534], [13.799, 3.417, 5.562], [11.454, 2.093, 3.415], [3.162, 7.03, 2.837], [1.821, 11.386, 10.015], [8.801, 13.355, 4.905], [3.515, 11.28, 2.944], [3.529, 9.506, 6.484], [0.929, 9.038, 4.253], [10.552, 2.306, 13.524], [6.312, 12.638, 1.727], [9.234, 7.199, 11.067], [11.029, 12.137, 9.798], [7.052, 11.025, 7.494], [13.799, 12.226, 2.064], [8.552, 9.552, 4.387], [2.355, 3.289, 2.783], [7.191, 4.969, 8.77], [5.443, 12.41, 11.232], [13.344, 2.474, 11.042], [3.519, 9.338, 12.617], [10.139, 13.059, 1.594], [0.738, 7.681, 0.449], [8.475, 7.333, 1.087], [12.908, 6.949, 5.931], [11.725, 10.59, 6.257], [6.138, 1.285, 9.825], [2.568, 5.995, 6.339], [6.248, 6.908, 5.314], [10.864, 4.668, 7.955], [11.72, 9.439, 12.777], [11.957, 0.302, 7.03], [12.348, 5.477, 12.106], [11.639, 8.784, 2.595], [0.842, 12.601, 5.672], [4.697, 1.404, 13.505], [5.645, 4.594, 1.358], [1.869, 4.208, 13.562], [3.34, 2.212, 6.092], [13.11, 13.195, 12.563], [12.993, 7.935, 9.497], [9.729, 1.75, 9.516], [2.329, 7.78, 9.2], [3.882, 13.238, 7.755], [8.363, 11.293, 13.048], [7.298, 2.638, 6.278], [2.494, 0.671, 10.43], [13.118, 4.615, 1.804]]}}, "run_times": ["melt and quench on a learned NEP in LAMMPS, and an anneal on PET-MAD-S 1.6, 6 runs (100 atoms): 844 to 1,565 s each on 4 vCPUs (AMD EPYC).", "r²SCAN+rVV10 relaxation in VASP, 6 runs (100 atoms): 319 to 1,264 s each on 16 vCPUs (AMD EPYC, Intel Xeon).", "r²SCAN response to a field in VASP, 4 runs (100 atoms): 2,264 to 3,148 s each on 16 vCPUs (AMD EPYC).", "r²SCAN+rVV10 force constants in VASP, 4 runs (100 atoms): 411 to 595 s each on 16 vCPUs (AMD EPYC, Intel Xeon).", "r²SCAN+rVV10 elastic constants in VASP, 6 runs (100 atoms): 568 to 1,225 s each on 16 vCPUs (AMD EPYC, Intel Xeon).", "HSE06 levels in VASP, 4 runs (100 atoms): 133 to 157 s each on 16 vCPUs (AMD EPYC, Intel Xeon).", "r²SCAN optical spectrum in VASP, 4 runs (100 atoms): 314 to 632 s each on 16 vCPUs (AMD EPYC, Intel Xeon)."]}